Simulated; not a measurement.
{"material": "Ni₄B₃ on InGaP₂(001)", "family": "metallic compounds on III–V and II–VI semiconductors", "design": {"semiconductor": "InGaP2", "face": "(001)", "contact": "Ni4B3"}, "name": "Ni₄B₃ on InGaP₂(001)", "semiconductor": "InGaP2", "semiconductor_face": "(001)", "contact": "Ni4B3", "contact_structure": "relaxed from COD 1510942", "contact_space_group": "C2/c", "spin": "none, so any magnetic order is left out", "terminating_element": null, "segregated_element": null, "method": "Periodic cells of alternating semiconductor and contact, each with two interfaces and its own orientation of the contact, which takes the strain. The learned potential PET-MAD chose each cell's endings and arrangement. Our DFT code then relaxed all but the semiconductor's middle in r²SCAN (PAW, 480 eV). A barrier joins r²SCAN's Fermi level to the bulk's HSE06 band edges through the electrostatic potential in that middle, with spin–orbit coupling in the valence edge. It and the interface energy are means of the cell's two interfaces. The interface energy is against the bulk semiconductor and the strained contact, whose strain energy is the learned potential's, at the chemical potentials given, and against the pure element for any added atoms. A relaxation has settled once its forces are under 0.12 eV/Å and the next step promises under 0.03 eV, or once they are under 0.35 eV/Å and two steps have gained under 0.03 eV.", "check_against_measurements": {"summary": "This method failed its comparison with measurements on such contacts. Against 47 published barriers of cleanly laid contacts on III–V crystals, nearly all pure metals and two on an antimony-covered face, it was 0.30 eV off (root mean square), and 0.19 eV too low on average. The difference between two contacts on one crystal was 0.22 eV off, which is worse than the 0.17 eV of predicting none, though the difference between two semiconductors under one metal did beat that. These compounds, the ordered alloys and interface energies are unchecked. So these values are this method's, and aren't known to be a real contact's.", "properties": {}}, "notes": ["every interface is clean and at 0 K; the search lets the outer 3 to 4 Å of each crystal mix, which for a reactive metal can take up most or all of the contact, as that may be only 11 Å thick", "the search is short and can miss the lowest arrangement, and the barriers have no image lowering or band bending", "the k-mesh is shifted to leave out the zone's centre, so states at a band's very edge aren't sampled; a negative barrier means that the Fermi level lies in the band, and its size is rough", "VASP supplied the band edges' small steps from the k-mesh to the true extrema, and the spin–orbit shift", "InGaP₂ is an ordered crystal, which stands for the alloy with equal parts"], "caution": "Some of these results are doubtful; see the notes after them.", "electron_barrier_eV": 0.71, "hole_barrier_eV": 1.02, "hse06_band_gap_eV": 1.73, "interface_energy_J_per_m2": 0.97, "values_are": "means over the cells", "cells_without_a_result": 0, "barrier_standard_error_eV": 0.1, "barrier_standard_error_is": "from the 0.14 eV by which such a contact's cells usually scatter", "chemical_potentials_against_the_elements_eV": {"In": -0.56, "Ga": -0.56, "P": -0.28, "Ni": -0.24, "B": -0.33}, "cells": [{"contact_face": "(11-1)", "contact_strains_percent": [1.3, -2.6], "area_angstrom2": 64.1, "formula": "B45Ga20In16Ni64P40", "electron_barrier_eV": 0.77, "hole_barrier_eV": 0.97, "interface_energy_J_per_m2": 1.07, "k_mesh": [4, 4, 1], "largest_force_eV_per_angstrom": 0.086, "relaxation_settled": true, "thickest_mixed_layer_angstrom": 0.0, "contact_atoms": 109, "contact_atoms_over_3.6_angstrom_from_the_semiconductors": 70, "structure_from_the_learned_potential": {"lattice_angstrom": [[8.004, 0.0, 0.0], [0.0, 8.004, 0.0], [0.188, 0.535, 41.134]], "species": ["Ni", "Ni", "Ni", "Ni", "Ni", "Ni", "B", "B", "B", "B", "B", "B", "Ni", "Ni", "Ni", "Ni", "B", "B", "B", "B", "B", "Ni", "Ni", "Ni", "Ni", "Ni", "Ni", "P", "P", "P", "P", "Ga", "Ga", "Ga", "Ga", "P", "P", "P", "P", "In", "In", "In", "In", "P", "P", "P", "P", "Ga", "Ga", "Ga", "Ga", "P", "P", "P", "P", "In", "In", "In", "In", "P", "P", "P", "P", "Ga", "Ga", "Ga", "Ga", "P", "P", "P", "P", "In", "In", "In", "In", "P", "P", "P", "P", "Ga", "Ga", "Ga", "Ga", "P", "P", "P", "P", "In", "In", "In", "In", "P", "P", "P", "P", "Ga", "Ga", "Ga", "Ga", "P", "P", "P", "P", "Ni", "Ni", "Ni", "Ni", "Ni", "Ni", "B", "B", "B", "B", "Ni", "Ni", "Ni", "Ni", "B", "B", "B", "B", "B", "B", "Ni", "Ni", "Ni", "Ni", "Ni", "Ni", "Ni", "Ni", "Ni", "Ni", "Ni", "Ni", "B", "B", "B", "B", "B", "B", "Ni", "Ni", "Ni", "Ni", "B", "B", "B", "B", "B", "B", "Ni", "Ni", "Ni", "Ni", "Ni", "Ni", "Ni", "Ni", "Ni", "Ni", "Ni", "Ni", "B", "B", "B", "B", "B", "B", "Ni", "Ni", "Ni", "Ni", "B", "B", "B", "B", "B", "B", "Ni", "Ni", "Ni", "Ni", "Ni", "Ni"], "cartesian_positions_angstrom": [[2.975, 3.838, -16.51], [7.03, 3.828, -16.458], [3.011, 1.298, -16.308], [1.015, 5.428, -16.281], [5.02, 5.43, -16.286], [7.024, 1.314, -16.242], [1.019, 0.842, -15.921], [5.039, 0.85, -15.885], [6.071, 7.38, -15.699], [2.013, 7.356, -15.664], [2.964, 5.74, -15.692], [6.987, 5.756, -15.675], [4.952, 2.827, -15.398], [0.905, 2.71, -15.21], [4.003, 7.36, -14.933], [7.993, 7.383, -14.907], [5.986, 4.377, -14.745], [1.984, 4.338, -14.751], [2.928, 2.805, -14.746], [6.912, 2.774, -14.626], [3.965, 1.366, -14.41], [3.929, 4.634, -14.196], [7.935, 4.621, -14.156], [1.997, 0.921, -14.063], [6.0, 1.058, -13.969], [1.997, 6.211, -13.883], [5.994, 6.227, -13.882], [0.067, 1.973, -13.086], [0.041, 6.288, -12.78], [4.036, 6.217, -12.732], [4.259, 1.723, -12.555], [4.075, 3.968, -11.608], [0.06, 3.974, -11.612], [7.876, 0.125, -11.372], [3.913, 7.933, -11.136], [2.053, 3.991, -10.266], [6.07, 4.004, -10.246], [1.864, 0.034, -10.017], [5.971, 0.002, -9.972], [1.982, 5.944, -8.604], [1.996, 2.085, -8.564], [6.034, 5.928, -8.562], [6.004, 2.083, -8.562], [8.018, 5.976, -7.01], [-0.003, 2.025, -7.014], [3.997, 5.987, -7.048], [4.0, 2.023, -7.021], [0.0, 0.0, -5.714], [0.0, 4.002, -5.714], [4.002, 8.004, -5.714], [4.002, 4.002, -5.714], [6.003, 0.0, -4.406], [6.003, 4.002, -4.406], [2.001, 8.004, -4.406], [2.001, 4.002, -4.406], [6.003, 6.003, -2.857], [6.003, 2.001, -2.857], [2.001, 6.003, -2.857], [2.001, 2.001, -2.857], [8.004, 6.003, -1.308], [0.0, 2.001, -1.308], [4.002, 6.003, -1.308], [4.002, 2.001, -1.308], [0.0, 0.0, 0.0], [0.0, 4.002, 0.0], [4.002, 8.004, 0.0], [4.002, 4.002, 0.0], [6.003, 0.0, 1.308], [6.003, 4.002, 1.308], [2.001, 8.004, 1.308], [2.001, 4.002, 1.308], [6.003, 6.003, 2.857], [6.003, 2.001, 2.857], [2.001, 6.003, 2.857], [2.001, 2.001, 2.857], [8.004, 6.003, 4.406], [0.0, 2.001, 4.406], [4.002, 6.003, 4.406], [4.002, 2.001, 4.406], [0.0, 0.0, 5.714], [0.0, 4.002, 5.714], [4.002, 8.004, 5.714], [4.002, 4.002, 5.714], [5.998, -0.01, 7.024], [6.002, 3.988, 7.021], [2.006, 8.003, 7.026], [2.004, 4.006, 7.022], [6.012, 5.987, 8.564], [2.018, 6.004, 8.573], [2.003, 2.008, 8.564], [5.96, 1.99, 8.572], [7.985, 1.94, 10.084], [0.011, 5.92, 10.123], [4.023, 6.028, 10.137], [3.977, 2.093, 10.164], [0.013, 7.937, 11.352], [3.983, 0.054, 11.363], [0.018, 3.907, 11.438], [3.908, 4.109, 11.568], [6.031, 0.119, 12.791], [5.988, 3.928, 12.812], [1.912, 3.688, 12.858], [2.027, 7.685, 12.868], [2.489, 5.613, 13.625], [0.052, 0.319, 13.828], [4.068, 0.241, 13.849], [6.128, 1.982, 14.014], [2.11, 1.762, 14.032], [0.079, 5.808, 14.134], [6.145, 5.246, 14.285], [4.079, 2.124, 14.659], [7.214, 3.799, 14.674], [0.133, 2.195, 14.681], [6.072, 7.165, 14.846], [1.236, 3.846, 15.012], [2.027, 7.344, 15.126], [5.076, 3.779, 15.158], [7.146, 0.862, 15.592], [3.125, 0.898, 15.624], [5.001, 5.685, 15.691], [7.998, 7.235, 15.757], [4.013, 7.234, 15.757], [1.118, 5.673, 15.847], [5.119, 1.111, 16.197], [3.104, 5.315, 16.208], [7.07, 5.25, 16.254], [1.098, 1.276, 16.317], [3.156, 2.774, 16.317], [7.093, 2.736, 16.393], [5.131, 6.905, 17.433], [1.12, 6.919, 17.476], [7.146, 0.458, 17.602], [3.158, 0.486, 17.618], [5.113, 4.435, 17.582], [1.131, 4.421, 17.544], [7.152, 4.011, 17.952], [3.151, 4.022, 17.9], [0.201, 2.436, 18.089], [4.193, 2.45, 18.07], [5.145, 0.799, 18.23], [1.133, 0.803, 18.282], [7.11, 5.896, 18.673], [3.112, 5.894, 18.675], [6.169, 2.45, 18.768], [2.176, 2.465, 18.751], [0.154, 7.525, 19.203], [4.171, 7.52, 19.18], [5.086, 5.901, 19.334], [1.081, 5.906, 19.35], [6.109, 4.356, 19.487], [2.112, 4.356, 19.479], [0.157, 3.895, 19.796], [4.145, 3.886, 19.797], [6.141, 7.858, 19.834], [2.139, 7.851, 19.838], [0.155, 1.422, 19.962], [4.161, 1.412, 19.934], [6.157, 5.633, 21.092], [2.156, 5.631, 21.089], [0.18, 7.209, 21.231], [4.185, 7.204, 21.218], [6.175, 3.151, 21.216], [2.16, 3.142, 21.217], [0.192, 2.685, 21.556], [4.196, 2.678, 21.527], [1.219, 1.134, 21.725], [5.226, 1.127, 21.704], [6.158, 7.523, 21.876], [2.155, 7.523, 21.873], [0.148, 4.58, 22.259], [4.161, 4.574, 22.254], [7.205, 1.154, 22.403], [3.205, 1.146, 22.384], [1.172, 6.229, 22.812], [5.177, 6.23, 22.809], [6.124, 4.593, 22.943], [2.115, 4.587, 22.903], [7.154, 3.051, 23.124], [3.154, 3.041, 23.089], [1.18, 2.588, 23.448], [5.188, 2.552, 23.394], [7.175, 6.543, 23.423], [3.168, 6.546, 23.409], [1.195, 0.123, 23.62], [5.201, 0.117, 23.624]]}, "structure_relaxed_in_r2scan": {"lattice_angstrom": [[8.004, 0.0, 0.0], [0.0, 8.004, 0.0], [0.218, 0.537, 41.148]], "species": ["Ni", "Ni", "Ni", "Ni", "Ni", "Ni", "B", "B", "B", "B", "B", "B", "Ni", "Ni", "Ni", "Ni", "B", "B", "B", "B", "B", "Ni", "Ni", "Ni", "Ni", "Ni", "Ni", "P", "P", "P", "P", "Ga", "Ga", "Ga", "Ga", "P", "P", "P", "P", "In", "In", "In", "In", "P", "P", "P", "P", "Ga", "Ga", "Ga", "Ga", "P", "P", "P", "P", "In", "In", "In", "In", "P", "P", "P", "P", "Ga", "Ga", "Ga", "Ga", "P", "P", "P", "P", "In", "In", "In", "In", "P", "P", "P", "P", "Ga", "Ga", "Ga", "Ga", "P", "P", "P", "P", "In", "In", "In", "In", "P", "P", "P", "P", "Ga", "Ga", "Ga", "Ga", "P", "P", "P", "P", "Ni", "Ni", "Ni", "Ni", "Ni", "Ni", "B", "B", "B", "B", "Ni", "Ni", "Ni", "Ni", "B", "B", "B", "B", "B", "B", "Ni", "Ni", "Ni", "Ni", "Ni", "Ni", "Ni", "Ni", "Ni", "Ni", "Ni", "Ni", "B", "B", "B", "B", "B", "B", "Ni", "Ni", "Ni", "Ni", "B", "B", "B", "B", "B", "B", "Ni", "Ni", "Ni", "Ni", "Ni", "Ni", "Ni", "Ni", "Ni", "Ni", "Ni", "Ni", "B", "B", "B", "B", "B", "B", "Ni", "Ni", "Ni", "Ni", "B", "B", "B", "B", "B", "B", "Ni", "Ni", "Ni", "Ni", "Ni", "Ni"], "cartesian_positions_angstrom": [[2.99, 3.841, -16.523], [7.042, 3.823, -16.465], [3.003, 1.299, -16.301], [1.014, 5.413, -16.29], [5.012, 5.415, -16.287], [7.008, 1.309, -16.235], [1.0, 0.84, -15.938], [5.023, 0.856, -15.887], [6.046, 7.375, -15.699], [1.988, 7.33, -15.683], [2.976, 5.733, -15.717], [6.98, 5.749, -15.7], [4.951, 2.825, -15.403], [0.906, 2.705, -15.213], [3.984, 7.361, -14.946], [7.989, 7.36, -14.947], [5.99, 4.369, -14.735], [1.984, 4.331, -14.755], [2.939, 2.805, -14.778], [6.915, 2.784, -14.632], [3.968, 1.365, -14.389], [3.928, 4.627, -14.185], [7.932, 4.632, -14.168], [1.976, 0.91, -14.08], [6.013, 1.075, -13.964], [1.985, 6.209, -13.906], [5.978, 6.245, -13.908], [0.087, 1.905, -13.067], [-0.002, 6.322, -12.817], [4.0, 6.277, -12.784], [4.309, 1.7, -12.533], [4.073, 3.951, -11.649], [0.063, 3.939, -11.648], [7.904, 0.127, -11.348], [3.936, 7.926, -11.111], [2.056, 4.003, -10.284], [6.068, 4.008, -10.268], [1.888, 0.018, -10.0], [5.991, -0.007, -9.954], [1.99, 5.931, -8.598], [2.003, 2.089, -8.579], [6.047, 5.912, -8.563], [6.007, 2.089, -8.571], [8.026, 5.974, -7.006], [0.004, 2.028, -7.022], [4.007, 5.984, -7.044], [4.002, 2.027, -7.025], [0.0, 0.0, -5.714], [0.0, 4.002, -5.714], [4.002, 8.004, -5.714], [4.002, 4.002, -5.714], [6.003, 0.0, -4.406], [6.003, 4.002, -4.406], [2.001, 8.004, -4.406], [2.001, 4.002, -4.406], [6.003, 6.003, -2.857], [6.003, 2.001, -2.857], [2.001, 6.003, -2.857], [2.001, 2.001, -2.857], [8.004, 6.003, -1.308], [0.0, 2.001, -1.308], [4.002, 6.003, -1.308], [4.002, 2.001, -1.308], [0.0, 0.0, 0.0], [0.0, 4.002, 0.0], [4.002, 8.004, 0.0], [4.002, 4.002, 0.0], [6.003, 0.0, 1.308], [6.003, 4.002, 1.308], [2.001, 8.004, 1.308], [2.001, 4.002, 1.308], [6.003, 6.003, 2.857], [6.003, 2.001, 2.857], [2.001, 6.003, 2.857], [2.001, 2.001, 2.857], [8.004, 6.003, 4.406], [0.0, 2.001, 4.406], [4.002, 6.003, 4.406], [4.002, 2.001, 4.406], [0.0, 0.0, 5.714], [0.0, 4.002, 5.714], [4.002, 8.004, 5.714], [4.002, 4.002, 5.714], [5.997, -0.016, 7.024], [6.001, 3.99, 7.021], [2.005, 8.002, 7.028], [2.003, 4.005, 7.021], [6.011, 5.984, 8.578], [2.014, 6.0, 8.582], [2.002, 2.006, 8.573], [5.963, 1.984, 8.57], [7.982, 1.949, 10.087], [0.009, 5.924, 10.133], [4.017, 6.011, 10.14], [3.983, 2.079, 10.162], [0.012, 7.951, 11.357], [3.977, 0.04, 11.371], [-0.004, 3.91, 11.452], [3.902, 4.078, 11.568], [6.037, 0.103, 12.79], [5.974, 3.952, 12.818], [1.904, 3.667, 12.848], [2.03, 7.691, 12.855], [2.428, 5.604, 13.613], [0.044, 0.335, 13.804], [4.074, 0.262, 13.85], [6.122, 1.985, 14.009], [2.108, 1.765, 14.04], [0.072, 5.844, 14.148], [6.125, 5.256, 14.294], [4.07, 2.135, 14.665], [7.185, 3.786, 14.703], [0.121, 2.19, 14.703], [6.07, 7.179, 14.883], [1.199, 3.854, 14.996], [2.039, 7.348, 15.122], [5.076, 3.765, 15.179], [7.14, 0.865, 15.579], [3.115, 0.9, 15.627], [5.017, 5.67, 15.699], [8.02, 7.27, 15.746], [4.047, 7.225, 15.722], [1.119, 5.674, 15.844], [5.108, 1.133, 16.191], [3.099, 5.337, 16.187], [7.071, 5.235, 16.242], [1.097, 1.283, 16.32], [3.12, 2.78, 16.313], [7.072, 2.734, 16.408], [5.126, 6.926, 17.421], [1.136, 6.929, 17.464], [7.162, 0.464, 17.61], [3.158, 0.498, 17.62], [5.116, 4.461, 17.596], [1.137, 4.439, 17.562], [7.144, 4.013, 17.954], [3.149, 4.02, 17.886], [0.17, 2.416, 18.112], [4.159, 2.442, 18.088], [5.142, 0.801, 18.23], [1.137, 0.802, 18.286], [7.132, 5.902, 18.66], [3.137, 5.893, 18.656], [6.144, 2.45, 18.782], [2.155, 2.467, 18.77], [0.152, 7.525, 19.214], [4.162, 7.528, 19.192], [5.118, 5.924, 19.312], [1.117, 5.922, 19.323], [6.118, 4.362, 19.492], [2.126, 4.361, 19.482], [0.156, 3.882, 19.785], [4.144, 3.872, 19.79], [6.133, 7.858, 19.826], [2.133, 7.848, 19.831], [0.143, 1.412, 19.972], [4.144, 1.405, 19.949], [6.17, 5.649, 21.079], [2.166, 5.646, 21.077], [0.185, 7.222, 21.251], [4.195, 7.216, 21.235], [6.182, 3.183, 21.237], [2.16, 3.17, 21.238], [0.192, 2.681, 21.557], [4.2, 2.679, 21.532], [1.188, 1.107, 21.74], [5.194, 1.104, 21.73], [6.167, 7.521, 21.877], [2.158, 7.521, 21.875], [0.171, 4.575, 22.249], [4.182, 4.58, 22.248], [7.182, 1.164, 22.418], [3.18, 1.151, 22.398], [1.181, 6.229, 22.816], [5.186, 6.237, 22.818], [6.161, 4.62, 22.939], [2.152, 4.617, 22.901], [7.166, 3.05, 23.144], [3.17, 3.04, 23.094], [1.192, 2.57, 23.454], [5.19, 2.537, 23.396], [7.176, 6.514, 23.409], [3.17, 6.539, 23.401], [1.181, 0.113, 23.637], [5.212, 0.109, 23.646]]}}, {"contact_face": "(001)", "contact_strains_percent": [6.8, -2.0], "area_angstrom2": 96.1, "formula": "B55Ga30In24Ni86P61", "electron_barrier_eV": 0.66, "hole_barrier_eV": 1.08, "interface_energy_J_per_m2": 0.87, "k_mesh": [4, 2, 1], "largest_force_eV_per_angstrom": 0.075, "relaxation_settled": true, "thickest_mixed_layer_angstrom": 1.6, "contact_atoms": 141, "contact_atoms_over_3.6_angstrom_from_the_semiconductors": 78, "structure_from_the_learned_potential": {"lattice_angstrom": [[8.004, 0.0, 0.0], [0.0, 12.006, 0.0], [0.61, 5.89, 39.28]], "species": ["B", "B", "B", "B", "B", "B", "Ni", "Ni", "Ni", "Ni", "Ni", "Ni", "Ni", "Ni", "Ni", "Ni", "Ni", "Ni", "B", "B", "B", "B", "B", "B", "B", "Ni", "Ni", "Ni", "Ni", "B", "Ni", "B", "B", "Ni", "Ni", "Ni", "Ni", "Ni", "Ni", "Ni", "P", "P", "P", "P", "P", "P", "Ni", "Ga", "Ga", "Ga", "Ga", "Ga", "Ga", "P", "P", "P", "P", "P", "P", "In", "In", "In", "In", "In", "In", "P", "P", "P", "P", "P", "P", "Ga", "Ga", "Ga", "Ga", "Ga", "Ga", "P", "P", "P", "P", "P", "P", "In", "In", "In", "In", "In", "In", "P", "P", "P", "P", "P", "P", "Ga", "Ga", "Ga", "Ga", "Ga", "Ga", "P", "P", "P", "P", "P", "P", "In", "In", "In", "In", "In", "In", "P", "P", "P", "P", "P", "P", "Ga", "Ga", "Ga", "Ga", "Ga", "Ga", "P", "P", "P", "P", "P", "P", "In", "In", "In", "In", "In", "In", "P", "P", "P", "P", "P", "P", "Ga", "Ga", "Ga", "Ga", "Ga", "Ga", "Ni", "P", "P", "P", "P", "P", "P", "Ni", "Ni", "Ni", "Ni", "Ni", "P", "Ni", "B", "Ni", "B", "Ni", "Ni", "Ni", "B", "Ni", "Ni", "B", "B", "B", "B", "B", "B", "Ni", "Ni", "Ni", "Ni", "Ni", "Ni", "Ni", "Ni", "Ni", "Ni", "Ni", "Ni", "B", "B", "B", "B", "B", "B", "Ni", "Ni", "Ni", "Ni", "Ni", "Ni", "B", "B", "B", "B", "B", "B", "Ni", "Ni", "Ni", "Ni", "Ni", "Ni", "B", "B", "B", "B", "B", "B", "Ni", "Ni", "Ni", "Ni", "Ni", "Ni", "Ni", "Ni", "Ni", "Ni", "Ni", "Ni", "B", "B", "B", "B", "B", "B", "Ni", "Ni", "Ni", "Ni", "Ni", "Ni", "B", "B", "B", "B", "B", "B", "Ni", "Ni", "Ni", "Ni", "Ni", "Ni"], "cartesian_positions_angstrom": [[1.822, 0.045, -16.253], [5.827, 0.043, -16.248], [4.46, 8.037, -16.236], [3.12, 4.018, -16.206], [7.18, 4.068, -16.208], [0.381, 8.045, -16.052], [2.358, 7.55, -16.092], [5.071, 3.536, -16.023], [1.073, 3.565, -15.986], [6.364, 7.511, -15.985], [7.752, 11.565, -15.95], [3.74, 11.557, -15.967], [5.572, 9.906, -15.66], [4.232, 5.878, -15.652], [6.96, 1.924, -15.647], [2.943, 1.912, -15.627], [1.55, 9.881, -15.608], [0.264, 6.029, -15.377], [3.536, 9.439, -15.413], [6.235, 5.392, -15.42], [0.926, 1.418, -15.4], [2.142, 5.296, -15.387], [4.914, 1.388, -15.388], [7.49, 9.434, -15.254], [2.51, 8.586, -14.219], [1.926, 0.054, -14.204], [5.918, 0.071, -14.183], [4.46, 8.105, -14.194], [3.217, 4.04, -14.154], [5.185, 4.584, -14.144], [7.157, 4.033, -14.122], [7.93, 0.702, -14.054], [3.93, 0.675, -13.998], [0.53, 8.24, -13.917], [2.312, 6.442, -13.825], [5.141, 2.507, -13.709], [1.129, 2.419, -13.666], [6.154, 6.321, -13.641], [7.874, 10.713, -13.556], [3.847, 10.647, -13.554], [5.903, 9.844, -13.377], [0.239, 6.083, -12.95], [1.782, 10.103, -12.916], [4.119, 5.823, -12.82], [7.106, 2.039, -12.79], [3.113, 2.087, -12.773], [2.764, 8.316, -12.225], [5.139, 7.995, -11.883], [0.162, 4.041, -11.612], [3.639, 11.996, -11.518], [7.636, 12.01, -11.49], [4.047, 3.967, -11.332], [0.473, 7.701, -11.215], [5.675, 11.99, -10.157], [6.134, 4.0, -10.182], [1.686, 12.02, -10.148], [2.022, 4.007, -10.106], [6.465, 8.038, -10.046], [2.446, 8.021, -10.035], [5.962, 2.0, -8.611], [1.935, 10.024, -8.592], [1.939, 1.986, -8.57], [6.071, 5.965, -8.581], [5.948, 10.055, -8.548], [2.084, 6.003, -8.551], [7.969, 10.012, -7.015], [-0.053, 1.997, -7.027], [0.056, 6.003, -7.022], [3.946, 10.009, -7.02], [3.969, 2.003, -7.043], [4.074, 5.996, -7.015], [0.0, 0.0, -5.714], [0.0, 4.002, -5.714], [0.0, 8.004, -5.714], [4.002, 12.006, -5.714], [4.002, 4.002, -5.714], [4.002, 8.004, -5.714], [6.003, 0.0, -4.406], [6.003, 4.002, -4.406], [6.003, 8.004, -4.406], [2.001, 12.006, -4.406], [2.001, 4.002, -4.406], [2.001, 8.004, -4.406], [6.003, 10.005, -2.857], [6.003, 2.001, -2.857], [6.003, 6.003, -2.857], [2.001, 10.005, -2.857], [2.001, 2.001, -2.857], [2.001, 6.003, -2.857], [8.004, 10.005, -1.308], [0.0, 2.001, -1.308], [0.0, 6.003, -1.308], [4.002, 10.005, -1.308], [4.002, 2.001, -1.308], [4.002, 6.003, -1.308], [0.0, 0.0, 0.0], [0.0, 4.002, 0.0], [0.0, 8.004, 0.0], [4.002, 12.006, 0.0], [4.002, 4.002, 0.0], [4.002, 8.004, 0.0], [6.003, 0.0, 1.308], [6.003, 4.002, 1.308], [6.003, 8.004, 1.308], [2.001, 12.006, 1.308], [2.001, 4.002, 1.308], [2.001, 8.004, 1.308], [6.003, 10.005, 2.857], [6.003, 2.001, 2.857], [6.003, 6.003, 2.857], [2.001, 10.005, 2.857], [2.001, 2.001, 2.857], [2.001, 6.003, 2.857], [8.004, 10.005, 4.406], [0.0, 2.001, 4.406], [0.0, 6.003, 4.406], [4.002, 10.005, 4.406], [4.002, 2.001, 4.406], [4.002, 6.003, 4.406], [0.0, 0.0, 5.714], [0.0, 4.002, 5.714], [0.0, 8.004, 5.714], [4.002, 12.006, 5.714], [4.002, 4.002, 5.714], [4.002, 8.004, 5.714], [6.001, 0.026, 6.981], [6.007, 3.954, 7.024], [5.999, 7.977, 7.021], [2.001, 12.011, 7.038], [2.005, 4.004, 7.05], [2.004, 8.011, 7.046], [5.925, 10.04, 8.474], [6.023, 5.948, 8.543], [5.978, 1.96, 8.592], [1.996, 10.017, 8.599], [2.067, 6.016, 8.604], [1.991, 2.0, 8.6], [7.902, 10.012, 10.035], [0.033, 6.015, 10.113], [3.998, 1.941, 10.167], [4.007, 9.984, 10.136], [4.073, 5.994, 10.176], [7.989, 1.952, 10.198], [7.271, 8.014, 11.184], [4.78, 8.009, 11.296], [7.957, 4.038, 11.372], [4.221, 3.965, 11.387], [7.563, 11.842, 11.443], [3.871, 11.939, 11.473], [0.772, 1.71, 12.485], [2.227, 3.604, 12.689], [1.738, 11.77, 12.841], [6.213, 3.988, 13.007], [5.51, 0.244, 13.226], [0.222, 8.234, 13.29], [4.068, 8.485, 13.512], [7.519, 11.74, 13.864], [4.204, 3.955, 13.908], [0.3, 3.713, 13.938], [6.122, 7.757, 13.993], [3.512, 11.811, 14.03], [2.102, 5.435, 14.068], [2.122, 7.714, 14.128], [5.966, 5.552, 14.258], [6.423, 2.088, 14.295], [7.315, 9.639, 14.336], [1.325, 10.119, 14.357], [5.342, 10.173, 14.346], [2.387, 2.12, 14.386], [0.448, 1.642, 14.426], [-0.035, 6.233, 14.474], [4.099, 6.38, 14.533], [4.919, 4.852, 15.628], [3.527, 0.938, 15.628], [0.896, 4.795, 15.637], [7.471, 0.835, 15.66], [6.281, 8.895, 15.672], [2.3, 8.922, 15.71], [1.473, 0.333, 15.846], [5.417, 0.296, 15.811], [6.851, 4.347, 15.917], [2.876, 4.42, 15.993], [0.259, 8.412, 15.985], [4.239, 8.424, 15.99], [7.378, 10.75, 16.192], [4.675, 2.727, 16.193], [6.111, 6.717, 16.309], [0.675, 2.706, 16.261], [3.365, 10.759, 16.296], [2.122, 6.799, 16.507], [2.635, 2.259, 16.444], [6.567, 2.196, 16.459], [1.34, 10.29, 16.457], [5.294, 10.255, 16.457], [0.049, 6.224, 16.509], [4.041, 6.244, 16.555], [0.971, 4.866, 17.656], [2.303, 8.972, 17.701], [3.607, 0.93, 17.646], [4.984, 4.865, 17.653], [6.314, 8.945, 17.658], [7.602, 0.904, 17.664], [7.001, 5.568, 17.95], [0.318, 9.609, 17.935], [1.623, 1.598, 17.954], [3.012, 5.561, 17.989], [4.325, 9.607, 17.947], [5.615, 1.617, 17.947], [6.939, 3.334, 18.176], [0.258, 7.365, 18.187], [1.576, 11.409, 18.165], [2.911, 3.334, 18.187], [4.298, 7.388, 18.196], [5.582, 11.401, 18.134], [2.076, 4.771, 19.381], [3.419, 8.795, 19.381], [4.738, 0.791, 19.353], [6.093, 4.769, 19.361], [7.416, 8.791, 19.365], [0.729, 0.792, 19.401], [0.935, 2.865, 19.673], [2.284, 6.87, 19.61], [3.602, 10.878, 19.59], [4.946, 2.862, 19.613], [6.284, 6.861, 19.626], [7.598, 10.871, 19.576], [0.114, 5.284, 19.929], [1.438, 9.293, 19.962], [2.764, 1.276, 19.963], [4.107, 5.272, 19.934], [5.444, 9.296, 19.941], [6.792, 1.28, 19.978], [6.986, 3.367, 20.216], [0.304, 7.376, 20.194], [1.619, 11.389, 20.206], [2.968, 3.36, 20.209], [4.311, 7.369, 20.201], [5.636, 11.38, 20.165], [2.1, 4.77, 21.405], [3.464, 8.797, 21.392], [4.789, 0.78, 21.378], [6.125, 4.795, 21.382], [7.459, 8.8, 21.384], [0.806, 0.789, 21.484], [2.036, 2.586, 21.654], [3.416, 6.566, 21.591], [4.74, 10.578, 21.606], [6.085, 2.562, 21.621], [7.422, 6.576, 21.6], [0.75, 10.539, 21.592], [0.077, 3.26, 21.979], [1.434, 7.262, 21.885], [2.762, 11.253, 21.896], [4.108, 3.281, 21.886], [5.434, 7.262, 21.9], [6.775, 11.247, 21.87]]}, "structure_relaxed_in_r2scan": {"lattice_angstrom": [[8.004, 0.0, 0.0], [0.0, 12.006, 0.0], [0.617, 5.918, 39.281]], "species": ["B", "B", "B", "B", "B", "B", "Ni", "Ni", "Ni", "Ni", "Ni", "Ni", "Ni", "Ni", "Ni", "Ni", "Ni", "Ni", "B", "B", "B", "B", "B", "B", "B", "Ni", "Ni", "Ni", "Ni", "B", "Ni", "B", "B", "Ni", "Ni", "Ni", "Ni", "Ni", "Ni", "Ni", "P", "P", "P", "P", "P", "P", "Ni", "Ga", "Ga", "Ga", "Ga", "Ga", "Ga", "P", "P", "P", "P", "P", "P", "In", "In", "In", "In", "In", "In", "P", "P", "P", "P", "P", "P", "Ga", "Ga", "Ga", "Ga", "Ga", "Ga", "P", "P", "P", "P", "P", "P", "In", "In", "In", "In", "In", "In", "P", "P", "P", "P", "P", "P", "Ga", "Ga", "Ga", "Ga", "Ga", "Ga", "P", "P", "P", "P", "P", "P", "In", "In", "In", "In", "In", "In", "P", "P", "P", "P", "P", "P", "Ga", "Ga", "Ga", "Ga", "Ga", "Ga", "P", "P", "P", "P", "P", "P", "In", "In", "In", "In", "In", "In", "P", "P", "P", "P", "P", "P", "Ga", "Ga", "Ga", "Ga", "Ga", "Ga", "Ni", "P", "P", "P", "P", "P", "P", "Ni", "Ni", "Ni", "Ni", "Ni", "P", "Ni", "B", "Ni", "B", "Ni", "Ni", "Ni", "B", "Ni", "Ni", "B", "B", "B", "B", "B", "B", "Ni", "Ni", "Ni", "Ni", "Ni", "Ni", "Ni", "Ni", "Ni", "Ni", "Ni", "Ni", "B", "B", "B", "B", "B", "B", "Ni", "Ni", "Ni", "Ni", "Ni", "Ni", "B", "B", "B", "B", "B", "B", "Ni", "Ni", "Ni", "Ni", "Ni", "Ni", "B", "B", "B", "B", "B", "B", "Ni", "Ni", "Ni", "Ni", "Ni", "Ni", "Ni", "Ni", "Ni", "Ni", "Ni", "Ni", "B", "B", "B", "B", "B", "B", "Ni", "Ni", "Ni", "Ni", "Ni", "Ni", "B", "B", "B", "B", "B", "B", "Ni", "Ni", "Ni", "Ni", "Ni", "Ni"], "cartesian_positions_angstrom": [[1.779, 0.039, -16.235], [5.787, 0.029, -16.232], [4.429, 8.023, -16.228], [3.085, 4.0, -16.203], [7.147, 4.042, -16.2], [0.347, 8.041, -16.047], [2.328, 7.52, -16.14], [5.04, 3.52, -16.059], [1.044, 3.55, -16.01], [6.332, 7.488, -16.006], [7.72, 11.535, -15.971], [3.707, 11.542, -15.964], [5.55, 9.881, -15.66], [4.214, 5.87, -15.633], [6.918, 1.899, -15.668], [2.913, 1.901, -15.637], [1.539, 9.872, -15.574], [0.259, 5.996, -15.402], [3.514, 9.42, -15.417], [6.224, 5.384, -15.424], [0.897, 1.45, -15.386], [2.141, 5.298, -15.406], [4.878, 1.395, -15.385], [7.474, 9.433, -15.276], [2.478, 8.528, -14.252], [1.888, 0.058, -14.199], [5.867, 0.059, -14.166], [4.448, 8.111, -14.165], [3.195, 4.061, -14.137], [5.176, 4.575, -14.16], [7.153, 4.028, -14.112], [7.893, 0.714, -14.088], [3.892, 0.698, -13.991], [0.473, 8.229, -13.886], [2.318, 6.464, -13.841], [5.148, 2.522, -13.712], [1.11, 2.447, -13.605], [6.139, 6.335, -13.648], [7.828, 10.733, -13.538], [3.842, 10.654, -13.509], [5.885, 9.834, -13.397], [0.232, 6.081, -12.974], [1.748, 10.078, -13.024], [4.123, 5.816, -12.83], [7.088, 2.013, -12.784], [3.118, 2.127, -12.752], [2.759, 8.344, -12.241], [5.084, 8.0, -11.857], [0.259, 4.002, -11.672], [3.748, 11.954, -11.517], [7.707, 11.981, -11.483], [4.082, 3.954, -11.31], [0.452, 7.719, -11.25], [5.741, 11.998, -10.14], [6.193, 3.996, -10.22], [1.752, 12.021, -10.173], [2.047, 4.024, -10.086], [6.448, 8.039, -10.038], [2.445, 8.029, -10.064], [5.991, 2.019, -8.616], [1.945, 10.024, -8.605], [1.964, 1.983, -8.581], [6.083, 5.947, -8.599], [5.957, 10.049, -8.54], [2.089, 6.022, -8.558], [7.982, 10.013, -7.014], [-0.03, 1.998, -7.024], [0.06, 6.008, -7.021], [3.949, 10.01, -7.018], [3.99, 2.006, -7.042], [4.084, 5.998, -7.019], [0.0, 0.0, -5.714], [0.0, 4.002, -5.714], [0.0, 8.004, -5.714], [4.002, 12.006, -5.714], [4.002, 4.002, -5.714], [4.002, 8.004, -5.714], [6.003, 0.0, -4.406], [6.003, 4.002, -4.406], [6.003, 8.004, -4.406], [2.001, 12.006, -4.406], [2.001, 4.002, -4.406], [2.001, 8.004, -4.406], [6.003, 10.005, -2.857], [6.003, 2.001, -2.857], [6.003, 6.003, -2.857], [2.001, 10.005, -2.857], [2.001, 2.001, -2.857], [2.001, 6.003, -2.857], [8.004, 10.005, -1.308], [0.0, 2.001, -1.308], [0.0, 6.003, -1.308], [4.002, 10.005, -1.308], [4.002, 2.001, -1.308], [4.002, 6.003, -1.308], [0.0, 0.0, 0.0], [0.0, 4.002, 0.0], [0.0, 8.004, 0.0], [4.002, 12.006, 0.0], [4.002, 4.002, 0.0], [4.002, 8.004, 0.0], [6.003, 0.0, 1.308], [6.003, 4.002, 1.308], [6.003, 8.004, 1.308], [2.001, 12.006, 1.308], [2.001, 4.002, 1.308], [2.001, 8.004, 1.308], [6.003, 10.005, 2.857], [6.003, 2.001, 2.857], [6.003, 6.003, 2.857], [2.001, 10.005, 2.857], [2.001, 2.001, 2.857], [2.001, 6.003, 2.857], [8.004, 10.005, 4.406], [0.0, 2.001, 4.406], [0.0, 6.003, 4.406], [4.002, 10.005, 4.406], [4.002, 2.001, 4.406], [4.002, 6.003, 4.406], [0.0, 0.0, 5.714], [0.0, 4.002, 5.714], [0.0, 8.004, 5.714], [4.002, 12.006, 5.714], [4.002, 4.002, 5.714], [4.002, 8.004, 5.714], [6.001, 0.028, 6.98], [6.004, 3.962, 7.017], [5.998, 7.981, 7.026], [2.003, 12.009, 7.042], [2.003, 4.009, 7.046], [2.007, 8.008, 7.038], [5.932, 10.048, 8.492], [6.024, 5.944, 8.561], [5.98, 1.968, 8.595], [2.013, 10.006, 8.614], [2.069, 6.017, 8.613], [1.982, 2.004, 8.609], [7.92, 10.028, 10.042], [0.038, 6.014, 10.119], [3.999, 1.953, 10.164], [4.021, 9.993, 10.161], [4.069, 5.998, 10.191], [7.977, 1.958, 10.209], [7.281, 8.025, 11.164], [4.796, 8.004, 11.327], [7.936, 4.03, 11.378], [4.233, 3.973, 11.4], [7.566, 11.854, 11.466], [3.889, 11.966, 11.492], [0.862, 1.661, 12.499], [2.198, 3.571, 12.663], [1.758, 11.718, 12.83], [6.191, 4.007, 13.006], [5.535, 0.265, 13.216], [0.193, 8.238, 13.296], [4.043, 8.516, 13.544], [7.522, 11.738, 13.865], [4.152, 3.977, 13.872], [0.295, 3.715, 13.884], [6.078, 7.743, 13.986], [3.54, 11.816, 14.028], [2.086, 5.419, 14.07], [2.106, 7.693, 14.085], [5.95, 5.554, 14.251], [6.423, 2.116, 14.317], [7.321, 9.633, 14.334], [1.354, 10.102, 14.355], [5.358, 10.187, 14.34], [2.411, 2.122, 14.4], [0.446, 1.654, 14.424], [-0.04, 6.234, 14.462], [4.074, 6.378, 14.531], [4.926, 4.83, 15.618], [3.528, 0.927, 15.639], [0.895, 4.773, 15.633], [7.476, 0.824, 15.656], [6.292, 8.882, 15.658], [2.308, 8.889, 15.703], [1.486, 0.333, 15.841], [5.426, 0.32, 15.838], [6.868, 4.371, 15.923], [2.893, 4.433, 15.983], [0.274, 8.408, 15.978], [4.254, 8.439, 16.003], [7.39, 10.748, 16.202], [4.701, 2.754, 16.254], [6.132, 6.736, 16.337], [0.698, 2.718, 16.26], [3.372, 10.762, 16.345], [2.142, 6.795, 16.493], [2.667, 2.271, 16.437], [6.593, 2.187, 16.44], [1.355, 10.277, 16.448], [5.314, 10.254, 16.439], [0.072, 6.216, 16.492], [4.06, 6.24, 16.553], [0.978, 4.865, 17.659], [2.324, 8.954, 17.696], [3.62, 0.92, 17.647], [4.99, 4.868, 17.661], [6.334, 8.937, 17.653], [7.627, 0.895, 17.659], [7.024, 5.536, 17.964], [0.348, 9.575, 17.952], [1.645, 1.574, 17.95], [3.024, 5.533, 18.003], [4.348, 9.568, 17.946], [5.641, 1.578, 17.938], [6.926, 3.318, 18.168], [0.24, 7.347, 18.176], [1.56, 11.394, 18.159], [2.907, 3.32, 18.188], [4.294, 7.38, 18.191], [5.58, 11.386, 18.126], [2.058, 4.759, 19.386], [3.406, 8.783, 19.388], [4.729, 0.784, 19.36], [6.081, 4.755, 19.37], [7.404, 8.78, 19.366], [0.72, 0.792, 19.403], [0.931, 2.866, 19.69], [2.272, 6.869, 19.617], [3.596, 10.877, 19.585], [4.943, 2.857, 19.623], [6.268, 6.852, 19.626], [7.592, 10.872, 19.581], [0.104, 5.289, 19.925], [1.432, 9.304, 19.946], [2.76, 1.279, 19.942], [4.091, 5.268, 19.931], [5.435, 9.301, 19.922], [6.78, 1.278, 19.958], [6.981, 3.377, 20.208], [0.293, 7.381, 20.187], [1.612, 11.399, 20.19], [2.969, 3.372, 20.206], [4.298, 7.37, 20.195], [5.628, 11.382, 20.16], [2.097, 4.788, 21.419], [3.462, 8.814, 21.391], [4.798, 0.793, 21.382], [6.117, 4.818, 21.39], [7.455, 8.826, 21.374], [0.814, 0.811, 21.475], [2.002, 2.624, 21.648], [3.366, 6.606, 21.588], [4.709, 10.614, 21.602], [6.049, 2.598, 21.605], [7.376, 6.612, 21.592], [0.718, 10.579, 21.588], [0.045, 3.271, 21.973], [1.396, 7.275, 21.89], [2.738, 11.264, 21.878], [4.085, 3.295, 21.887], [5.402, 7.275, 21.894], [6.758, 11.265, 21.869]]}}], "notes_on_the_results": {"notes": ["in cells 1 and 2 the two interfaces together are rich in the semiconductor's anions, as the search could choose among a face's endings and add atoms; a real contact with fewer to draw on could have another barrier", "the chemical potentials given are in the middle of the range that the two crystals allow; the search could add or remove atoms at those, as if from a reservoir, and the interface energy includes what that gained; had the two crystals been their only source, with pure elements left over, the same cells would give about 1.5 J/m², or less if those elements reacted in turn", "in 1 of its 2 cells the two crystals have mixed, so the interface isn't abrupt: the barrier there is that of the mixed layer found, and not of the contact's own crystal and face, and the interface energy includes the heat of that reaction, as far as this thin cell and short search let it go"]}, "run_times": ["structure search with the learned potential PET-MAD, 2 runs (185 to 256 atoms): 1,447 to 1,773 s each on 16 vCPUs (AMD EPYC).", "r²SCAN relaxation in our DFT code (185 atoms): 193 s on 16 vCPUs (Intel Xeon).", "r²SCAN single point in our DFT code (185 atoms): 1,399 s on 16 vCPUs (AMD EPYC).", "r²SCAN relaxation in our DFT code (256 atoms): 205 s on 60 vCPUs (AMD EPYC).", "r²SCAN single point in our DFT code (256 atoms): 180 s on 60 vCPUs (AMD EPYC)."]}